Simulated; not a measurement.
{"property": "capture of carriers at a defect's level", "host": "diamond", "formula": "C", "space_group": "Fd-3m", "defect": "N on a site of C next to a vacancy of C", "symbol": "N_C–v_C", "level": "(0/-1)", "series": ["Capture at the levels of N_C–v_C in diamond", "Capture at the (0/-1) level of N_C in diamond, alone and with a neighbouring defect", "Capture at the (0/-1) level of v_C in diamond, alone and with a neighbouring defect"], "method": "Every value is calculated by DFT, and not measured, in our plane-wave PAW DFT code. Each is under its method's name: the screened hybrid HSE06; DD-r²SCAN, which is r²SCAN with a share of 1/ε∞ = 0.173 of unscreened exact exchange; the middle-range hybrid HISS; or plain r²SCAN, whose gap is too narrow. The cell has 216 sites, on r²SCAN's lattice, with a shifted 2×2×2 k-mesh and smooth cutoffs centred on 480 eV (HSE06 and HISS) and 510 eV (DD-r²SCAN and r²SCAN). Each charge's start came from a search of many sites, shapes and spins in r²SCAN and HSE06, on an earlier build. HSE06 relaxed those starts. To find two states that a downhill path joins, one charge's structure is then given the other charge and relaxed. Each method relaxed both states at those spins, and followed each along the line through the minima, with closed shells kept unpolarised. Lower electronic states were searched for at both minima's structures, and not at the other points. The points take a looser SCF tolerance than the default, which moved a test's energy by under 0.2 meV. Where the carrier leaves its orbital on the defect, the difference of the two curves is extended as a straight line. Levels have Kumagai and Oba's correction (Phys. Rev. B 89, 195205), and count from that method's own band edges. Cross-sections follow Alkauskas, Yan and Van de Walle (Phys. Rev. B 90, 075202), on each method's anharmonic curves. All take HSE06's electron–phonon coupling with the bands within 26 meV of the edge, uncorrected for the cell's charge, and a point charge's Sommerfeld factor at HSE06's harmonic mean mass. That analysis is by our own code. There is no spin–orbit coupling, dispersion term, vibrational entropy or narrowing of the gap by vibrations.", "lab_check": {"result": "This kind missed most of the marks that were set before it was compared with measurements. Only its levels passed. The figures are HSE06's, mostly for Si, Ge and GaN, and no gate oxide or silicon nitride was checked.", "levels": "Passed in HSE06 and DD-r²SCAN, and missed in the other two. 55 of 57 were found, and missed by 0.13 eV on average (10% of the gap), and by up to 0.67. DD-r²SCAN's missed by 0.13, HISS's by 0.18 and r²SCAN's by 0.28. Differences within a host missed by 0.14 eV, which is 90% of their mean size, though those over 0.2 eV had the right sign in 93% of pairs. The only three in oxides (Ga₂O₃ and ZnO) were all about 0.4 eV too shallow (34 to 71% of their depth). HSE06's gaps of GaN and AlN are 8% too narrow, and the other hybrids' 5 to 16% too wide. Oxides' gaps may be further off.", "relaxation_energies": "Missed. 20 were too large by 0.17 eV on average (53% of the measured mean), as an offset and not a factor, and the other hybrids' were larger still. In GaN about 0.07 eV of that comes from how the measured ones are defined. Changes within a host were good to 28%, and those over 0.1 eV had the right sign in 96% of pairs. Ten phonon energies were 37% too low, largely as they leave out the ions beyond the cell.", "light": "Missed. All 16 energies were too low, by 0.45 eV on average (17%; DD-r²SCAN's missed by 12% and HISS's by 11%) and by up to 1.3 in ZnO, though changes over 0.2 eV within a host all had the right sign. Ten widths in GaN were within 11% on average, but their order was unreliable.", "cross_sections": "Missed badly. 30 of 44 got a value. The 16 that release under three times their relaxation energy were off by a median factor of 10, and by up to 10⁵. The other 14 were off by a median factor of about 6,000, and by up to 10¹⁰ or more, nearly all too low, as were all 7 at attractive centres.", "barriers": "Missed. The cross-sections' own had a value for only 11, which missed by 0.02 eV on average, or as much as their size. Of the 16 classical barriers on the curves, 8 were under 0.1 eV, and the rest were 0.12 to 2.3 eV. So a high barrier or a small cross-section here doesn't show that the real capture is slow."}, "known_error": "A random sample, of 69 levels of 25 defects, was repeated in HSE06 in a cell about twice as large, at one k-point. In gaps over 2 eV the levels moved by 0.3% of the gap on average, the relaxation energies by 1.5% of their mean and the barriers by 5% of theirs. In narrower gaps those were 1.3%, 7% and 27%, the last mostly in a few cases. Cross-sections typically moved under twofold, but at worst by over 10⁵ (in Ge). By the later, fuller set of those repeats, about one in nine distances between the minima, and one in seven Huang–Rhys factors, moved by 10% or more. Searching 26 crossings in all coordinates changed their barriers by about 20% of their mean, and lowered 5 by over 0.1 eV. In a small cell, VASP's HSE06 repeated 172 sums of the two relaxation energies to 0.3% of their mean in the wider gaps, and to 0.5% in the narrower. In one more it ended in another electronic state, and was 55% higher. A barrier that rests on an extended curve is rough. Searching 61 defects again, with three times the random moves, found a lower state at 7 of their 183 stable charges (4%).", "definitions": "Q is the mass-weighted distance along the straight line from the higher charge's minimum (x = 0) to the lower's (x = 1). A charge's relaxation energy is its energy at the other's structure above its own minimum. Its phonon energy is from the cell's curvature along Q about that minimum, and its Huang–Rhys factor counts the phonons in its relaxation. A barrier on the curves is the least classical energy at which the two states meet, with the carrier at its band's edge. Tunnelling or a crossing off the line can make a real activation energy far lower, and a repulsive centre's field adds to it. Marcus's is (released − λ)²/4λ, for the mean relaxation energy λ, where the two are within twofold. A capture is inverted if it releases more than the final charge's relaxation energy. Light's energies are vertical ones, between the level and that band's edge. They're given where they lie in the gap and both charges keep the carrier on the defect, and don't show that it glows. A width is at half height, for a Gaussian. It takes one vibration along the line for all those in the cell, and so is narrower than they would give wherever soft and stiff ones both take part. A cross-section is for direct capture by many phonons alone, into one final structure, and is the coefficient over √(3kT/m), with the density-of-states mass. It leaves out capture through excited or hydrogen-like states, other vibrations, Auger capture and light, so a real one can be far larger. The carrier is taken to be in its band, though many oxides trap holes by themselves. A host's atom between the sites, with an empty site beside it, has sometimes just swung aside by about 1 Å, with its bonds whole. A small v is a vacancy.", "notes_with_values_in_HSE06_unless_they_name_another_method": ["Some of these results are doubtful; see the notes after them."], "band_gap_eV": {"HSE06": 5.3, "DD-r²SCAN": 5.59, "HISS": 6.02, "r²SCAN": 4.36}, "level_above_valence_band_eV": {"HSE06": 2.61, "DD-r²SCAN": 2.81, "HISS": 3.1, "r²SCAN": 2.13}, "distance_between_the_minima_u½Å": {"HSE06": 0.34, "DD-r²SCAN": 0.37, "HISS": 0.38, "r²SCAN": 0.33}, "longest_move_of_an_atom_Å": {"HSE06": 0.05, "DD-r²SCAN": 0.06, "HISS": 0.06, "r²SCAN": 0.05}, "states": [{"charge": 0, "net_spin_μB": 1, "structure_in_HSE06": "One N lies on a 4-fold site of C, with 3 C at 1.47 to 1.48 Å. A 4-fold site of C is empty, 1.67 Å from the N.", "relaxation_energy_eV": {"HSE06": 0.11, "DD-r²SCAN": 0.12, "HISS": 0.13, "r²SCAN": 0.1}, "phonon_energy_meV": {"HSE06": 86, "DD-r²SCAN": 86, "HISS": 85, "r²SCAN": 86}, "Huang_Rhys_factor": {"HSE06": 1.2, "DD-r²SCAN": 1.4, "HISS": 1.5, "r²SCAN": 1.2}}, {"charge": -1, "net_spin_μB": 2, "structure_in_HSE06": "One N lies on a 4-fold site of C, with 3 C at 1.47 Å. A 4-fold site of C is empty, 1.70 Å from the N.", "relaxation_energy_eV": {"HSE06": 0.1, "DD-r²SCAN": 0.11, "HISS": 0.12, "r²SCAN": 0.09}, "phonon_energy_meV": {"HSE06": 82, "DD-r²SCAN": 83, "HISS": 83, "r²SCAN": 83}, "Huang_Rhys_factor": {"HSE06": 1.2, "DD-r²SCAN": 1.3, "HISS": 1.4, "r²SCAN": 1.1}}], "electron_capture": {"reaction": "N_C–v_C(0) + e⁻ → N_C–v_C(-1)", "centre": "neutral", "energy_released_eV": {"HSE06": 2.69, "DD-r²SCAN": 2.78, "HISS": 2.92, "r²SCAN": 2.23}, "barrier_on_the_curves_eV": {"HSE06": "over 2.5", "DD-r²SCAN": "over 2.5", "HISS": "over 2.5", "r²SCAN": "over 2.5"}, "Marcus's_barrier_eV": {"HSE06": "over 2.5", "DD-r²SCAN": "over 2.5", "HISS": "over 2.5", "r²SCAN": "over 2.5"}, "emitted_light_eV": {"HSE06": 2.59, "DD-r²SCAN": 2.67, "HISS": 2.8, "r²SCAN": 2.14}, "its_width_at_0_K_eV": {"HSE06": 0.2, "DD-r²SCAN": 0.22, "HISS": 0.23, "r²SCAN": 0.2}, "absorbed_light_that_frees_the_carrier_eV": {"HSE06": 2.8, "DD-r²SCAN": 2.9, "HISS": 3.05, "r²SCAN": 2.33}, "doubts_on_the_cross_section": "In HSE06 the capture releases over three times its relaxation energy, where one vibration gives far too little, and other routes usually take over.", "direct_multiphonon_cross_section_at_300_K_cm²": {"HSE06": "under 1e-24", "DD-r²SCAN": "under 1e-24", "HISS": "under 1e-24", "r²SCAN": "under 1e-24"}, "in_HSE06": {"coupling_eV_per_u½Å": 0.027, "coupling_taken_at": "N_C–v_C(0)", "Sommerfeld_factor_at_300_K": 1.0}}, "hole_capture": {"reaction": "N_C–v_C(-1) + h⁺ → N_C–v_C(0)", "centre": "attractive", "energy_released_eV": {"HSE06": 2.61, "DD-r²SCAN": 2.81, "HISS": 3.1, "r²SCAN": 2.13}, "barrier_rests_on_an_extended_curve_in": "HSE06 and r²SCAN", "barrier_on_the_curves_eV": {"HSE06": "over 2.5", "DD-r²SCAN": "over 2.5", "HISS": "over 2.5", "r²SCAN": "over 2.5"}, "Marcus's_barrier_eV": {"HSE06": "over 2.5", "DD-r²SCAN": "over 2.5", "HISS": "over 2.5", "r²SCAN": "over 2.5"}, "emitted_light_eV": {"HSE06": 2.5, "DD-r²SCAN": 2.69, "HISS": 2.97, "r²SCAN": 2.03}, "its_width_at_0_K_eV": {"HSE06": 0.23, "DD-r²SCAN": 0.25, "HISS": 0.25, "r²SCAN": 0.22}, "absorbed_light_that_frees_the_carrier_eV": {"HSE06": 2.7, "DD-r²SCAN": 2.92, "HISS": 3.22, "r²SCAN": 2.22}, "doubts_on_the_cross_section": "In HSE06 the capture releases over three times its relaxation energy, where one vibration gives far too little, and other routes usually take over. An attractive centre often captures much faster through its hydrogen-like states.", "direct_multiphonon_cross_section_at_300_K_cm²": {"HSE06": "under 1e-24", "DD-r²SCAN": "under 1e-24", "HISS": "under 1e-24", "r²SCAN": "under 1e-24"}, "in_HSE06": {"coupling_eV_per_u½Å": 0.021, "coupling_taken_at": "N_C–v_C(0)", "Sommerfeld_factor_at_300_K": 16.0}}, "agreement_between_methods": {"the_level_lies": {"in the gap's lower half": "HSE06 and r²SCAN", "in the gap's upper half": "DD-r²SCAN and HISS"}, "the_lower_barrier_on_the_curves_is": {"neither, within 0.05 eV or both too high": "HSE06, DD-r²SCAN, HISS and r²SCAN"}, "the_electron's_capture_is": {"inverted": "HSE06, DD-r²SCAN, HISS and r²SCAN"}, "the_hole's_capture_is": {"inverted": "HSE06, DD-r²SCAN, HISS and r²SCAN"}, "range_of_λ_among_the_hybrids_as_percent_of_its_mean": 21}, "atoms_in_HSE06": {"bonds_and_near_distances_that_change_most_Å_from_0_to_-1": ["C6–C5 2.751 → 2.652", "C4–C6 2.683 → 2.652", "C4–C5 2.682 → 2.652", "C10–C5 1.488 → 1.501", "C9–C6 1.488 → 1.501", "C3–N1 1.478 → 1.467", "C2–N1 1.478 → 1.467", "C11–C7 1.565 → 1.555", "C8–C12 1.565 → 1.555"], "shortest_distances_between_a_vacancy's_neighbours_Å": ["C–C 2.68 → 2.65 (2.52 in the perfect crystal)", "C–C 2.68 → 2.65 (2.52 in the perfect crystal)", "C–C 2.75 → 2.65 (2.52 in the perfect crystal)", "C–N 2.73 → 2.73 (2.52 in the perfect crystal)", "C–N 2.74 → 2.73 (2.52 in the perfect crystal)", "C–N 2.74 → 2.73 (2.52 in the perfect crystal)"], "columns": "atom | place at x = 0, in Å from the defect's middle | move to x = 1, in Å | moments at x = 0 and 1, in μB", "nearest_atoms": ["N1 | -0.48 0.48 -0.48 | -0.01 0.01 -0.02 | 0.02 0.01", "C1 | -1.30 1.30 0.44 | 0.00 0.00 0.00 | 0.00 0.00", "C2 | -1.30 -0.44 -1.30 | 0.00 0.00 0.00 | 0.00 0.00", "C3 | 0.44 1.30 -1.30 | 0.00 0.00 0.00 | 0.00 0.00", "C4 | 1.45 -1.44 -0.44 | -0.01 0.01 0.00 | -0.41 0.43", "C5 | 1.47 0.47 1.44 | -0.04 -0.03 -0.01 | 0.51 0.43", "C6 | -0.47 -1.47 1.44 | 0.03 0.04 -0.01 | 0.51 0.43", "C7 | 0.48 -2.25 -1.27 | 0.01 0.00 -0.01 | -0.02 0.03", "C8 | 2.25 -0.48 -1.27 | 0.00 -0.01 -0.01 | -0.02 0.03", "C9 | -1.29 -2.27 0.48 | 0.02 0.01 0.01 | 0.03 0.03", "C10 | 2.27 1.29 0.48 | -0.01 -0.01 0.01 | 0.03 0.03", "C11 | 1.37 -3.15 -2.19 | 0.00 0.00 0.00 | -0.03 0.03", "C12 | 3.15 -1.37 -2.19 | 0.00 0.00 0.00 | -0.03 0.03"]}, "curves_in_HSE06": {"columns": "x | Q in u½Å | the cell's energy in eV above its own minimum, of N_C–v_C(0) | of N_C–v_C(-1). Brackets mark a point that the curve leaves out, as one charge's electrons are changing their state there or before it, and a dash one that wasn't obtained.", "points": ["-5.06 | -1.75 | 2.594 | 3.435", "-3.69 | -1.27 | 1.395 | 2.074", "-2.40 | -0.83 | 0.596 | 1.097", "-1.15 | -0.40 | 0.138 | 0.442", "0.00 | 0.00 | 0.000 | 0.096", "0.25 | 0.09 | 0.007 | 0.054", "0.50 | 0.17 | 0.026 | 0.024", "0.75 | 0.26 | 0.059 | 0.006", "1.00 | 0.34 | 0.106 | 0.000", "2.20 | 0.76 | 0.517 | 0.141", "3.48 | 1.20 | 1.299 | 0.602", "4.78 | 1.65 | 2.457 | 1.402", "6.14 | 2.12 | (2.454) | 2.602"]}, "host_crystal": {"primitive_cell_Å": ["0.0000 1.7799 -1.7799", "-1.7799 -1.7799 0.0000", "0.0000 1.7799 1.7799"], "supercell_matrix": [[-3, 0, 3], [-3, 0, -3], [-3, -6, -3]], "nearest_image_Å": 10.7, "means_over_directions_in_r²SCAN": {"optical_permittivity": 5.78, "static_permittivity": 5.78}, "masses_of_one_band_and_valley_in_HSE06": {"electron": {"density_of_states": 0.48, "harmonic_mean": 0.37}, "hole": {"density_of_states": 0.61, "harmonic_mean": 0.33}}}, "notes_on_the_results": {"notes_with_values_in_HSE06_unless_they_name_another_method": ["N_C–v_C(0) has opposed moments, and may be a broken-symmetry stand-in for its true spin state."]}, "run_times": ["HSE06 relaxation and search for lower electronic states in our DFT code, 3 runs (215 atoms): 27 to 32 s each on one H100.", "HSE06 in our DFT code: both charges' relaxations, the points of both curves, and the searches for lower electronic states (215 atoms): 284 s on one H100.", "HSE06 relaxation of the perfect supercell, and band edges in the primitive cell, in our DFT code (216 atoms): 11 s on one H200.", "HSE06 electron–phonon couplings with the band edges in our DFT code (215 atoms): 91 s on one H100.", "DD-r²SCAN in our DFT code: both charges' relaxations, the points of both curves, and the searches for lower electronic states (215 atoms): 310 s on one H100.", "DD-r²SCAN relaxation of the perfect supercell, and band edges in the primitive cell, in our DFT code (216 atoms): 16 s on one H200.", "HISS in our DFT code: both charges' relaxations, the points of both curves, and the searches for lower electronic states (215 atoms): 309 s on one H100.", "HISS relaxation of the perfect supercell, and band edges in the primitive cell, in our DFT code (216 atoms): 32 s on one H200.", "r²SCAN in our DFT code: both charges' relaxations, the points of both curves, and the searches for lower electronic states (215 atoms): 1,568 s on 32 vCPUs (Intel Xeon 6975P-C).", "r²SCAN relaxation of the perfect supercell, and band edges in the primitive cell, in our DFT code (216 atoms): 22 s on 32 vCPUs (AMD EPYC)."]}